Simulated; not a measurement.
{"formula": "Y5As4Se", "space_group": "Immm", "property": "Bader charges", "method": {"name": "r²SCAN, with Bader's analysis of the density", "program": "our DFT code", "known_error": "In our tests on over 100 crystals, our DFT code's and VASP's mean charges of an element differed by 0.01 e in the median, and by about 0.3 e at most, in perchlorates, where our DFT code's match a calculation with all the electrons."}, "notes": ["A Bader charge is not an oxidation state: in a salt it's usually smaller, and in an alloy it also counts how the atoms share the space.", "Our own script averages the atoms' charges, and gives any maximum of the density on a bond between two like atoms of a non-metal or metalloid to those atoms.", "Electrons between the atoms, as in an electride, count as an atom's unless the density has a maximum there."], "structure": {"cell": {"a": 4.111, "b": 5.802, "c": 20.568}, "sites": [["Y", "2a", 0, 0, 0], ["Y", "4i", 0, 0, 0.1997], ["Y", "4i", 0, 0, 0.3952], ["As", "4j", 0.5, 0, 0.0988], ["As", "4j", 0.5, 0, 0.2998], ["Se", "2d", 0.5, 0, 0.5]], "relaxed_in": "r²SCAN", "starting_structure": "a calculated one from the Alexandria database"}, "values": {"mean_charges_e": {"Y": 1.81, "As": -1.89, "Se": -1.5}, "mean_basin_volumes_Å3": {"Y": 15.7, "As": 33.7, "Se": 32.4}}, "ground_state": {"method": "r²SCAN", "program": "our DFT code", "energy_above_hull_meV_per_atom": 3, "magnetic_order": "none"}, "run_times": {"this_property": ["Our DFT code, r²SCAN single point with Bader charges (10 atoms, 392 k-points): 32 s on 4 vCPUs (AMD EPYC)."]}}